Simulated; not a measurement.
{"formula": "CeOs4Sb12", "space_group": "Im-3", "property": "magnetic moments under pressure", "method": {"name": "r²SCAN, from cells of slightly less and more volume with the shape and atoms relaxed, at 0 K", "program": "dft", "known_error": "In our tests of r²SCAN on three strongly magnetic metals, the net moment's fall with pressure was within 12% of the measured one in two of them, but three times too small in YFe₂, and in 29 crystals whose d ln m/d ln V was 1 or more, another meta-GGA found no magnetic order in half, and typically differed by a factor of two in the rest."}, "notes": ["The values leave out spin–orbit coupling.", "The remaining notes are on the crystal's structure and ground state.", "r²SCAN leaves the 4f electron of trivalent Ce at the Fermi level, which can make an insulator a metal. A partly filled 4f shell has several states in r²SCAN, and a calculation can end in one that is up to 0.1 eV per atom above the lowest.", "r²SCAN can give a metal moments that are too large, or that the real one lacks, and can choose the wrong order."], "caution": "Some of these results are doubtful; see the notes after them.", "structure": {"cell": {"a": 9.356}, "sites": [["Ce", "2a", 0, 0, 0], ["Os", "8c", 0.25, 0.25, 0.25], ["Sb", "24g", 0, 0.1565, 0.3393]], "relaxed_in": "r²SCAN", "starting_structure": "a calculated one from the Materials Project"}, "values": {"log_moment_slope_with_log_volume": null, "hydrostatic_bulk_modulus_GPa": null}, "ground_state": {"method": "r²SCAN", "program": "dft", "energy_above_hull_meV_per_atom": 0, "magnetic_order": "ferrimagnetic", "kind_of_order_is_decided_in_this_method": false}, "notes_on_the_results": {"notes": ["The moments end in another state, even with no strain, so the numbers that follow may be far off, and don't count as results. With 2% less and more volume (steps of 0.02 in ln V), and the shape and atoms relaxed, in the same magnetic order, the pressure changes by +2.28 and −2.02 GPa, which is a bulk modulus of 107 GPa. The integral of the spin density's size, which is 0.12 μB per atom, changes by −3.67% when squeezed and by −20.25% when stretched, but some spins turn over, so no slope is given.", "Its elastic constants didn't settle whether the structure is mechanically stable, and these results are for it with its symmetry kept.", "The remaining notes are on the crystal's structure and ground state.", "The magnetic order is undecided, since the states that were compared may fill their orbitals differently."]}, "run_times": {"this_property": ["r²SCAN relaxation in a fixed cell, 3 runs (17 atoms, 6×6×6 k-mesh, spin-polarised): from 4.1 min to 9.7 min (both of those: 3 steps) on 16 vCPUs, summing to 22 min.", "r²SCAN relaxation in a fixed cell, with its SCF unconverged, 2 runs (17 atoms, 6×6×6 k-mesh, spin-polarised): 2.3 to 3.4 min each on 16 vCPUs (AMD EPYC).", "Together these used 7.5 vCPU-hours."]}}